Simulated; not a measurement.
{"formula": "TlHgSbS3", "space_group": "P2_1/m", "property": "Bader charges", "method": {"name": "r²SCAN+rVV10, with Bader's analysis of the density", "program": "our DFT code", "known_error": "In our tests on over 100 crystals, our DFT code's and VASP's mean charges of an element differed by 0.01 e in the median, and by about 0.3 e at most, in perchlorates, where our DFT code's match a calculation with all the electrons."}, "notes": ["Sites are numbered by element in the order of the structure's list, and are given only where an element's atoms differ by 0.05 e or more.", "A Bader charge is not an oxidation state: in a salt it's usually smaller, and in an alloy it also counts how the atoms share the space.", "Our own script averages the atoms' charges, and gives any maximum of the density on a bond between two like atoms of a non-metal or metalloid to those atoms.", "The values leave out spin–orbit coupling.", "The remaining notes are on the crystal's structure and ground state.", "Without spin–orbit coupling, a narrow gap in r²SCAN+rVV10 of a compound of Sb, Te, Hg or Tl can be too wide as well as too narrow."], "caution": "The crystal's structure or ground state is in some doubt; see the notes after the results.", "values": {"mean_charges_e": {"Tl": 0.64, "Hg": 0.52, "Sb": 1.27, "S": -0.81}, "charges_of_unlike_sites_e": {"S1": -0.79, "S2": -0.88, "S3": -0.76}, "mean_basin_volumes_Å3": {"Tl": 28.3, "Hg": 27.2, "Sb": 22.9, "S": 25.9}}, "structure": {"cell": {"a": 7.852, "b": 3.972, "c": 10.009, "beta": 88.87}, "sites": [["Tl", "2e", 0.0306, 0.25, 0.1715], ["Hg", "2e", 0.2118, 0.25, 0.5241], ["Sb", "2e", 0.5102, 0.25, 0.172], ["S", "2e", 0.2708, 0.25, 0.7644], ["S", "2e", 0.6732, 0.25, 0.9583], ["S", "2e", 0.8066, 0.25, 0.6251]], "relaxed_in": "r²SCAN+rVV10", "starting_structure": "a calculated one from the Alexandria database"}, "ground_state": {"method": "r²SCAN+rVV10", "program": "our DFT code", "energy_above_hull_meV_per_atom": 66, "magnetic_order": "none"}, "notes_on_the_results": {"notes": ["The remaining notes are on the crystal's structure and ground state.", "The crystal's relaxation moved far from the starting structure."]}, "run_times": {"this_property": ["Our DFT code, r²SCAN+rVV10 single point with Bader charges (12 atoms, 120 k-points): 14 s on 16 vCPUs (Intel Xeon)."]}}